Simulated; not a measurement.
{"formula": "GdIrH3", "space_group": "Cmcm", "property": "magnetic ground state among collinear orders", "method": {"name": "r²SCAN", "program": "dft", "known_error": "On compounds whose moments are Gd's in our tests, it told rightly whether a magnet has a net moment or is an antiferromagnet in 74 of 88, and gave a net moment to 14 of the 68 antiferromagnets. Its competing phases and elements may have used any of our builds. Put on one zero, their energies agreed within 0.13 meV per atom in nine of ten, but about one magnetic run in fifty ended in another state."}, "notes": ["The moments are spins alone, and a site's is that within a sphere whose radius is about 0.4 of its atom's shortest bond.", "The values with spin–orbit coupling rest on a further run, with no atom moved and the spins started along c. All the others leave it out.", "The polarisation is averaged over about 0.1 eV.", "r²SCAN can choose the wrong magnetic order in a metal."], "caution": "Some of these results are doubtful; see the notes after them.", "values": {"magnetic_order": "ferromagnetic", "kind_of_order_is_decided_in_this_method": false, "net_moment_μB_per_formula_unit": 7.03, "magnetisation_T": 1.58, "site_moments_μB": {"Gd": 6.89}, "spin_polarisation_at_fermi_level_percent": 11, "with_spin_orbit": {"sizes_of_spin_moments_μB": {"Gd": 6.88}, "net_spin_moment_μB_per_formula_unit": 7.08}, "without_it_on_the_same_k_points": {"sizes_of_spin_moments_μB": {"Gd": 6.9}, "net_spin_moment_μB_per_formula_unit": 7.11}, "list_of_orders": [{"order": "spins opposed in none of the Gd–Gd pairs at 3.71 Å, none at 3.87 Å and all at 4.16 Å", "energy_meV_per_magnetic_atom": -1.4}, {"order": "spins opposed in half of the Gd–Gd pairs at 3.71 Å, all at 3.87 Å and half at 4.16 Å", "energy_meV_per_magnetic_atom": -0.3}, {"order": "parallel spins", "energy_meV_per_magnetic_atom": 0}, {"order": "spins opposed in all of the Gd–Gd pairs at 3.71 Å, none at 3.87 Å and none at 4.16 Å", "energy_meV_per_magnetic_atom": 0.3}]}, "structure": {"cell": {"a": 3.872, "b": 11.449, "c": 4.69}, "sites": [["Gd", "4c", 0, 0.1258, 0.25], ["Ir", "4c", 0, 0.4178, 0.25], ["H", "4c", 0, 0.9166, 0.25], ["H", "8f", 0, 0.3142, 0.4985]], "relaxed_in": "r²SCAN", "starting_structure": "a calculated one from the Open Quantum Materials Database"}, "ground_state": {"method": "r²SCAN", "program": "dft", "energy_above_hull_meV_per_atom": 0}, "notes_on_the_results": {"notes": ["By their coarse meshes of k-points, the list's energies can be several meV off.", "The magnetic order is undecided, since the lowest states are too close to rank with confidence. One of them has opposed spins and no net moment, and the values are for another.", "This is the lowest state found from nine collinear starts. The list's distances and energies, per Gd, are from rougher runs with fewer k-points, on the structure relaxed from parallel spins. With the full k-points, and relaxed only where that promised a gain, the best other state lies 0.3 meV per Gd higher. The list leaves out further states, from +0.9 up."]}}